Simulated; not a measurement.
{"material": "amorphous Al₀.₆Ti₀.₄O₁.₇ on GaN", "family": "amorphous insulators on GaN and silicon carbide", "design": {"channel": "GaN", "host": "Al", "guest": "Ti", "share": 0.4, "nitrogen": 0}, "what": "one periodic stack of amorphous Al₀.₆Ti₀.₄O₁.₇ and GaN(0001), with two interfaces", "formula": "Al26Ga120Ti17H18N120O82", "method": "Quenched from the melt with the learned potential PET-MAD, and partly relaxed in r²SCAN with the channel's inner planes held. The barriers use this stack's line-up, HSE06 edges for the channel, and dielectric-dependent PBE0 edges for the vibrating glass. The channel is two mirrored halves, whose backs are capped with hydrogen and face each other across a gap.", "check_against_measurements": {"summary": "Barriers for holes were compared with 18 photoemission values from three groups, mostly of simple oxides on GaN. A change of insulator within one group's values was 0.63 eV off, against 1.03 eV for predicting no change, but among the metal oxides alone it was hardly better than predicting no change. Barriers for electrons failed the same check (1.6 eV off, no better than no change), and oxynitrides, the interface's own dipole and the other properties are unchecked.", "properties": {"barrier for holes": {"bar": "missed, with an error in a change of 0.63 eV, where 0.5 was allowed and predicting no change gives 1.03", "least_change_taken_as_resolved": "0.65 eV"}}, "failed": {"barrier for electrons": "an error in a change of 1.63 eV, against a bar of 0.50 and 1.60 for predicting no change"}}, "known_limit": "Against 12 measured cases on GaN and SiC, ten of this method's conduction edges were within about 0.8 eV, as often high as low. MgO's was about 3 eV too low, and that of an oxide of Al and Ti 1.5 eV too high. So a change in the barrier for electrons between insulators was no better than predicting none.", "caveats": ["By our own rule, a cell is partly crystallised if its cations' strongest Bragg peak is over half a perfect crystal's. Glassy ones have 0.15 to 0.4 of it, and some lie between.", "The hybrid's gaps of these glasses can miss those of real films by about 2 eV either way. Silica's is 9.9 eV against a measured 8.9 (Afanas'ev and Stesmans, 2000), and MgO's barriers on GaN are 2.3 eV for holes and 0.1 for electrons, against a measured 1.2 and 2.8 (Supardan and colleagues, 2019)."], "why_null": "On GaN, this method put the conduction edge about 3 eV too low for MgO, and 1.5 eV too high for an oxide of Al and Ti, so it gives no barrier for electrons for insulators like those.", "against_photoemission": "This very pair wasn't compared. In the check's Al₀.₆₄Ti₀.₃₆O₁.₆₈ on GaN, the insulator's conduction edge over the channel's valence edge is 1.55 eV above one group's measured value, and the barrier for holes is 0.66 eV above one group's measured value. This design may miss by another amount.", "quench_ps": 13.8, "partly_crystallised": false, "strongest_bragg_peak_of_the_cations": 0.245, "barriers_ev": {"electrons": null, "holes": 1.124}, "r2scan_gap_at_one_k_point_ev": 2.238, "largest_force_left_ev_angstrom": 0.108, "structure_from_learned_potential": {"lattice_angstrom": [[9.567, 5.524, 0.0], [-9.567, 5.524, 0.0], [0.0, 0.0, 45.516]], "sites_fractional": [["Ga", 0.0126, 0.5033, 0.6157], ["Ga", 0.1696, 0.8389, 0.6155], ["Ga", 0.0018, 0.002, 0.6187], ["Ga", 0.1703, 0.3368, 0.6175], ["Ga", 0.3398, 0.6713, 0.6172], ["Ga", 0.34, 0.1734, 0.6143], ["Ga", 0.5015, 0.5039, 0.614], ["Ga", 0.6695, 0.8455, 0.6177], ["Ga", 0.5022, 0.0075, 0.6158], ["Ga", 0.674, 0.3408, 0.6173], ["Ga", 0.8341, 0.6721, 0.6142], ["Ga", 0.8341, 0.1724, 0.6175], ["N", 0.1749, 0.6746, 0.6025], ["N", 0.3366, 0.0051, 0.6015], ["N", 0.1681, 0.1677, 0.6032], ["N", 0.3334, 0.5021, 0.602], ["N", 0.5038, 0.8419, 0.6024], ["N", 0.508, 0.3389, 0.6011], ["N", 0.6659, 0.6754, 0.602], ["N", 0.8395, 0.0079, 0.6031], ["N", 0.6688, 0.1732, 0.6022], ["N", 0.8433, 0.5066, 0.6029], ["N", 0.0021, 0.8375, 0.6021], ["N", 0.0023, 0.3313, 0.6019], ["Ga", 0.1682, 0.6679, 0.5595], ["Ga", 0.3341, 0.0005, 0.559], ["Ga", 0.1659, 0.1664, 0.56], ["Ga", 0.3325, 0.4999, 0.5593], ["Ga", 0.5008, 0.8344, 0.5597], ["Ga", 0.5016, 0.3338, 0.5588], ["Ga", 0.6662, 0.6684, 0.5592], ["Ga", 0.8345, 0.0013, 0.5601], ["Ga", 0.6671, 0.1676, 0.5595], ["Ga", 0.8347, 0.5003, 0.5596], ["Ga", 0.0006, 0.8346, 0.5593], ["Ga", 0.0, 0.332, 0.5594], ["N", 0.0, 0.5, 0.5453], ["N", 0.1667, 0.8333, 0.5453], ["N", 0.0, 0.0, 0.5453], ["N", 0.1667, 0.3333, 0.5453], ["N", 0.3333, 0.6667, 0.5453], ["N", 0.3333, 0.1667, 0.5453], ["N", 0.5, 0.5, 0.5453], ["N", 0.6667, 0.8333, 0.5453], ["N", 0.5, 0.0, 0.5453], ["N", 0.6667, 0.3333, 0.5453], ["N", 0.8333, 0.6667, 0.5453], ["N", 0.8333, 0.1667, 0.5453], ["Ga", 0.0, 0.5, 0.5023], ["Ga", 0.1667, 0.8333, 0.5023], ["Ga", 0.0, 0.0, 0.5023], ["Ga", 0.1667, 0.3333, 0.5023], ["Ga", 0.3333, 0.6667, 0.5023], ["Ga", 0.3333, 0.1667, 0.5023], ["Ga", 0.5, 0.5, 0.5023], ["Ga", 0.6667, 0.8333, 0.5023], ["Ga", 0.5, 0.0, 0.5023], ["Ga", 0.6667, 0.3333, 0.5023], ["Ga", 0.8333, 0.6667, 0.5023], ["Ga", 0.8333, 0.1667, 0.5023], ["N", 0.1667, 0.6667, 0.4882], ["N", 0.3333, 1.0, 0.4882], ["N", 0.1667, 0.1667, 0.4882], ["N", 0.3333, 0.5, 0.4882], ["N", 0.5, 0.8333, 0.4882], ["N", 0.5, 0.3333, 0.4882], ["N", 0.6667, 0.6667, 0.4882], ["N", 0.8333, 1.0, 0.4882], ["N", 0.6667, 0.1667, 0.4882], ["N", 0.8333, 0.5, 0.4882], ["N", 0.0, 0.8333, 0.4882], ["N", 1.0, 0.3333, 0.4882], ["Ga", 0.1667, 0.6667, 0.4452], ["Ga", 0.3333, 1.0, 0.4452], ["Ga", 0.1667, 0.1667, 0.4452], ["Ga", 0.3333, 0.5, 0.4452], ["Ga", 0.5, 0.8333, 0.4452], ["Ga", 0.5, 0.3333, 0.4452], ["Ga", 0.6667, 0.6667, 0.4452], ["Ga", 0.8333, 1.0, 0.4452], ["Ga", 0.6667, 0.1667, 0.4452], ["Ga", 0.8333, 0.5, 0.4452], ["Ga", 0.0, 0.8333, 0.4452], ["Ga", 1.0, 0.3333, 0.4452], ["N", 0.0, 0.5, 0.4312], ["N", 0.1667, 0.8333, 0.4312], ["N", 0.0, 0.0, 0.4312], ["N", 0.1667, 0.3333, 0.4312], ["N", 0.3333, 0.6667, 0.4312], ["N", 0.3333, 0.1667, 0.4312], ["N", 0.5, 0.5, 0.4312], ["N", 0.6667, 0.8333, 0.4312], ["N", 0.5, 0.0, 0.4312], ["N", 0.6667, 0.3333, 0.4312], ["N", 0.8333, 0.6667, 0.4312], ["N", 0.8333, 0.1667, 0.4312], ["Ga", 0.0, 0.5, 0.3882], ["Ga", 0.1667, 0.8333, 0.3882], ["Ga", 0.0, 0.0, 0.3882], ["Ga", 0.1667, 0.3333, 0.3882], ["Ga", 0.3333, 0.6667, 0.3882], ["Ga", 0.3333, 0.1667, 0.3882], ["Ga", 0.5, 0.5, 0.3882], ["Ga", 0.6667, 0.8333, 0.3882], ["Ga", 0.5, 0.0, 0.3882], ["Ga", 0.6667, 0.3333, 0.3882], ["Ga", 0.8333, 0.6667, 0.3882], ["Ga", 0.8333, 0.1667, 0.3882], ["N", 0.1667, 0.6667, 0.3741], ["N", 0.3333, 1.0, 0.3741], ["N", 0.1667, 0.1667, 0.3741], ["N", 0.3333, 0.5, 0.3741], ["N", 0.5, 0.8333, 0.3741], ["N", 0.5, 0.3333, 0.3741], ["N", 0.6667, 0.6667, 0.3741], ["N", 0.8333, 1.0, 0.3741], ["N", 0.6667, 0.1667, 0.3741], ["N", 0.8333, 0.5, 0.3741], ["N", 0.0, 0.8333, 0.3741], ["N", 1.0, 0.3333, 0.3741], ["H", 0.3333, 1.0, 0.3517], ["H", 0.1667, 0.1667, 0.3517], ["H", 0.3333, 0.5, 0.3517], ["H", 0.5, 0.8333, 0.3517], ["H", 0.6667, 0.6667, 0.3517], ["H", 0.6667, 0.1667, 0.3517], ["H", 0.8333, 0.5, 0.3517], ["H", 0.0, 0.8333, 0.3517], ["H", 1.0, 0.3333, 0.3517], ["Ga", 0.9964, 0.4908, 0.0009], ["Ga", 0.1672, 0.8324, 0.9994], ["Ga", 0.9956, 0.9933, 0.0023], ["Ga", 0.1646, 0.3314, 0.0006], ["Ga", 0.3373, 0.6644, 0.0008], ["Ga", 0.3346, 0.1624, 0.9986], ["Ga", 0.4927, 0.4919, 0.998], ["Ga", 0.6627, 0.8293, 0.0007], ["Ga", 0.4936, 0.9897, 0.003], ["Ga", 0.6659, 0.3347, 0.9995], ["Ga", 0.8361, 0.662, 0.9983], ["Ga", 0.8317, 0.1603, 0.0032], ["N", 0.1658, 0.663, 0.0121], ["N", 0.3298, 0.9979, 0.015], ["N", 0.1664, 0.1627, 0.0123], ["N", 0.3316, 0.4951, 0.0149], ["N", 0.5002, 0.8275, 0.0167], ["N", 0.4975, 0.3286, 0.0138], ["N", 0.6652, 0.6601, 0.0112], ["N", 0.8297, 0.9924, 0.0159], ["N", 0.6624, 0.1637, 0.0127], ["N", 0.8322, 0.4971, 0.0145], ["N", 0.9986, 0.8273, 0.0145], ["N", 0.9985, 0.3278, 0.016], ["Ga", 0.1669, 0.6665, 0.0563], ["Ga", 0.3322, 0.0001, 0.0573], ["Ga", 0.1674, 0.1666, 0.0565], ["Ga", 0.3337, 0.4994, 0.0571], ["Ga", 0.5003, 0.8321, 0.0583], ["Ga", 0.4995, 0.3328, 0.0566], ["Ga", 0.6665, 0.6653, 0.0558], ["Ga", 0.8325, 0.9984, 0.058], ["Ga", 0.666, 0.167, 0.0569], ["Ga", 0.8331, 0.5, 0.057], ["Ga", 0.9996, 0.8316, 0.0571], ["Ga", 0.0006, 0.3332, 0.0579], ["N", 0.0, 0.5, 0.0711], ["N", 0.1667, 0.8333, 0.0711], ["N", 0.0, 0.0, 0.0711], ["N", 0.1667, 0.3333, 0.0711], ["N", 0.3333, 0.6667, 0.0711], ["N", 0.3333, 0.1667, 0.0711], ["N", 0.5, 0.5, 0.0711], ["N", 0.6667, 0.8333, 0.0711], ["N", 0.5, 0.0, 0.0711], ["N", 0.6667, 0.3333, 0.0711], ["N", 0.8333, 0.6667, 0.0711], ["N", 0.8333, 0.1667, 0.0711], ["Ga", 0.0, 0.5, 0.1141], ["Ga", 0.1667, 0.8333, 0.1141], ["Ga", 0.0, 0.0, 0.1141], ["Ga", 0.1667, 0.3333, 0.1141], ["Ga", 0.3333, 0.6667, 0.1141], ["Ga", 0.3333, 0.1667, 0.1141], ["Ga", 0.5, 0.5, 0.1141], ["Ga", 0.6667, 0.8333, 0.1141], ["Ga", 0.5, 0.0, 0.1141], ["Ga", 0.6667, 0.3333, 0.1141], ["Ga", 0.8333, 0.6667, 0.1141], ["Ga", 0.8333, 0.1667, 0.1141], ["N", 0.1667, 0.6667, 0.1282], ["N", 0.3333, 1.0, 0.1282], ["N", 0.1667, 0.1667, 0.1282], ["N", 0.3333, 0.5, 0.1282], ["N", 0.5, 0.8333, 0.1282], ["N", 0.5, 0.3333, 0.1282], ["N", 0.6667, 0.6667, 0.1282], ["N", 0.8333, 1.0, 0.1282], ["N", 0.6667, 0.1667, 0.1282], ["N", 0.8333, 0.5, 0.1282], ["N", 0.0, 0.8333, 0.1282], ["N", 1.0, 0.3333, 0.1282], ["Ga", 0.1667, 0.6667, 0.1712], ["Ga", 0.3333, 1.0, 0.1712], ["Ga", 0.1667, 0.1667, 0.1712], ["Ga", 0.3333, 0.5, 0.1712], ["Ga", 0.5, 0.8333, 0.1712], ["Ga", 0.5, 0.3333, 0.1712], ["Ga", 0.6667, 0.6667, 0.1712], ["Ga", 0.8333, 1.0, 0.1712], ["Ga", 0.6667, 0.1667, 0.1712], ["Ga", 0.8333, 0.5, 0.1712], ["Ga", 0.0, 0.8333, 0.1712], ["Ga", 1.0, 0.3333, 0.1712], ["N", 0.0, 0.5, 0.1852], ["N", 0.1667, 0.8333, 0.1852], ["N", 0.0, 0.0, 0.1852], ["N", 0.1667, 0.3333, 0.1852], ["N", 0.3333, 0.6667, 0.1852], ["N", 0.3333, 0.1667, 0.1852], ["N", 0.5, 0.5, 0.1852], ["N", 0.6667, 0.8333, 0.1852], ["N", 0.5, 0.0, 0.1852], ["N", 0.6667, 0.3333, 0.1852], ["N", 0.8333, 0.6667, 0.1852], ["N", 0.8333, 0.1667, 0.1852], ["Ga", 0.0, 0.5, 0.2282], ["Ga", 0.1667, 0.8333, 0.2282], ["Ga", 0.0, 0.0, 0.2282], ["Ga", 0.1667, 0.3333, 0.2282], ["Ga", 0.3333, 0.6667, 0.2282], ["Ga", 0.3333, 0.1667, 0.2282], ["Ga", 0.5, 0.5, 0.2282], ["Ga", 0.6667, 0.8333, 0.2282], ["Ga", 0.5, 0.0, 0.2282], ["Ga", 0.6667, 0.3333, 0.2282], ["Ga", 0.8333, 0.6667, 0.2282], ["Ga", 0.8333, 0.1667, 0.2282], ["N", 0.1667, 0.6667, 0.2423], ["N", 0.3333, 1.0, 0.2423], ["N", 0.1667, 0.1667, 0.2423], ["N", 0.3333, 0.5, 0.2423], ["N", 0.5, 0.8333, 0.2423], ["N", 0.5, 0.3333, 0.2423], ["N", 0.6667, 0.6667, 0.2423], ["N", 0.8333, 1.0, 0.2423], ["N", 0.6667, 0.1667, 0.2423], ["N", 0.8333, 0.5, 0.2423], ["N", 0.0, 0.8333, 0.2423], ["N", 1.0, 0.3333, 0.2423], ["H", 0.3333, 1.0, 0.2647], ["H", 0.1667, 0.1667, 0.2647], ["H", 0.3333, 0.5, 0.2647], ["H", 0.5, 0.8333, 0.2647], ["H", 0.6667, 0.6667, 0.2647], ["H", 0.6667, 0.1667, 0.2647], ["H", 0.8333, 0.5, 0.2647], ["H", 0.0, 0.8333, 0.2647], ["H", 1.0, 0.3333, 0.2647], ["O", 0.4735, 0.3898, 0.8563], ["O", 0.7071, 0.3816, 0.6578], ["O", 0.6131, 0.9018, 0.8153], ["O", 0.3671, 0.1594, 0.9569], ["O", 0.7522, 0.505, 0.7065], ["Al", 0.8582, 0.661, 0.7258], ["O", 0.0773, 0.3917, 0.8082], ["O", 0.5955, 0.1268, 0.8671], ["O", 0.4932, 0.6634, 0.7344], ["Ti", 0.8136, 0.816, 0.8748], ["Ti", 0.9876, 0.8401, 0.938], ["Al", 0.3513, 0.323, 0.6724], ["O", 0.5862, 0.6189, 0.8134], ["O", 0.9584, 0.1558, 0.918], ["Al", 0.706, 0.2022, 0.7447], ["O", 0.3031, 0.8614, 0.7712], ["Ti", 0.1089, 0.0417, 0.7847], ["Al", 0.7993, 0.3218, 0.6816], ["Al", 0.5764, 0.0254, 0.8336], ["O", 0.3558, 0.179, 0.6554], ["O", 0.135, 0.5734, 0.7612], ["Ti", 0.6225, 0.1439, 0.9063], ["O", 0.3787, 0.6534, 0.9617], ["O", 0.1583, 0.8688, 0.9594], ["O", 0.275, 0.5347, 0.704], ["O", 0.9245, 0.5558, 0.908], ["O", 0.1451, 0.968, 0.912], ["Al", 0.9788, 0.4897, 0.7383], ["O", 0.9509, 0.012, 0.8691], ["Ti", 0.0249, 0.7986, 0.8242], ["O", 0.9994, 0.66, 0.7409], ["O", 0.1391, 0.7301, 0.8124], ["O", 0.2416, 0.0092, 0.7017], ["O", 0.5416, 0.1378, 0.756], ["O", 0.3346, 0.1086, 0.8657], ["Al", 0.0866, 0.9119, 0.6824], ["O", 0.3629, 0.6746, 0.8036], ["Ti", 0.6611, 0.5244, 0.8417], ["O", 0.7898, 0.1045, 0.7572], ["O", 0.662, 0.9926, 0.9168], ["Ti", 0.8125, 0.993, 0.9374], ["O", 0.3766, 0.574, 0.8566], ["Al", 0.3216, 0.6853, 0.8728], ["O", 0.798, 0.9328, 0.7129], ["Ti", 0.2925, 0.497, 0.936], ["Al", 0.3993, 0.0472, 0.7763], ["Al", 0.3697, 0.482, 0.7306], ["O", 0.7393, 0.6601, 0.7509], ["O", 0.8348, 0.3658, 0.755], ["O", 0.6736, 0.371, 0.8441], ["O", 0.8015, 0.2894, 0.9189], ["O", 0.2025, 0.3278, 0.6582], ["Ti", 0.9196, 0.1043, 0.7304], ["O", 0.4993, 0.0265, 0.6574], ["O", 0.9313, 0.8027, 0.7014], ["O", 0.0254, 0.2464, 0.706], ["Ti", 0.1162, 0.4135, 0.6837], ["Ti", 0.9289, 0.2385, 0.8226], ["O", 0.4368, 0.9948, 0.9183], ["O", 0.8387, 0.8481, 0.9161], ["O", 0.8014, 0.1869, 0.6572], ["O", 0.3607, 0.4351, 0.9088], ["Al", 0.346, 0.0247, 0.6718], ["O", 0.6641, 0.3779, 0.9589], ["O", 0.8781, 0.6581, 0.9574], ["O", 0.1209, 0.9998, 0.826], ["Al", 0.34, 0.4093, 0.8706], ["Ti", 0.4842, 0.8471, 0.9372], ["Al", 0.0102, 0.1819, 0.8815], ["Al", 0.1247, 0.7429, 0.7694], ["O", 0.1499, 0.3546, 0.9607], ["O", 0.962, 0.4382, 0.7004], ["O", 0.4485, 0.4427, 0.9589], ["O", 0.7337, 0.8529, 0.7726], ["O", 0.4005, 0.6813, 0.6548], ["O", 0.2854, 0.4232, 0.764], ["Ti", 0.1521, 0.034, 0.8676], ["Al", 0.5138, 0.2536, 0.8654], ["O", 0.6589, 0.7987, 0.8613], ["O", 0.7431, 0.1552, 0.8148], ["O", 0.9855, 0.9674, 0.6595], ["O", 0.4121, 0.8268, 0.8486], ["O", 0.2852, 0.1159, 0.7777], ["O", 0.6537, 0.8608, 0.9604], ["Al", 0.6774, 0.774, 0.7355], ["O", 0.1391, 0.6035, 0.8691], ["O", 0.8357, 0.6786, 0.8147], ["O", 0.4355, 0.012, 0.813], ["O", 0.0393, 0.085, 0.7519], ["Al", 0.5159, 0.7221, 0.8313], ["O", 0.9567, 0.9538, 0.9621], ["Ti", 0.6692, 0.5325, 0.6758], ["O", 0.4224, 0.9082, 0.9671], ["Al", 0.293, 0.9982, 0.9356], ["O", 0.7467, 0.6227, 0.8731], ["O", 0.5294, 0.8809, 0.7001], ["O", 0.6495, 0.6917, 0.6936], ["Al", 0.7563, 0.0054, 0.7913], ["O", 0.9482, 0.4356, 0.9625], ["O", 0.0829, 0.4871, 0.6513], ["Al", 0.8359, 0.4728, 0.9407], ["Ti", 0.9981, 0.4686, 0.8876], ["O", 0.7028, 0.1743, 0.7051], ["O", 0.4991, 0.465, 0.6539], ["O", 0.1877, 0.876, 0.6552], ["Al", 0.6492, 0.029, 0.6774], ["O", 0.9495, 0.2841, 0.8635], ["O", 0.5412, 0.2725, 0.9066], ["O", 0.4101, 0.3831, 0.7073], ["O", 0.7995, 0.6801, 0.6538], ["Al", 0.813, 0.8464, 0.678], ["Al", 0.7279, 0.7024, 0.7883], ["Al", 0.3328, 0.8205, 0.8107], ["O", 0.1025, 0.4356, 0.915], ["Al", 0.9722, 0.302, 0.9415], ["O", 0.1835, 0.2392, 0.8704], ["Al", 0.4966, 0.3273, 0.941], ["Ti", 0.4712, 0.7072, 0.691], ["O", 0.3693, 0.7051, 0.9105], ["Ti", 0.2247, 0.514, 0.7858], ["O", 0.7006, 0.9013, 0.6574], ["O", 0.0127, 0.8217, 0.8635], ["O", 0.0442, 0.8538, 0.78], ["O", 0.9364, 0.0899, 0.8071], ["O", 0.8547, 0.1465, 0.9639]]}, "structure_after_r2scan": {"lattice_angstrom": [[9.567, 5.524, 0.0], [-9.567, 5.524, 0.0], [0.0, 0.0, 45.516]], "sites_fractional": [["Ga", 0.01, 0.5014, 0.6155], ["Ga", 0.1671, 0.8365, 0.6154], ["Ga", 0.9996, 0.9995, 0.6188], ["Ga", 0.168, 0.3345, 0.6173], ["Ga", 0.3382, 0.6691, 0.6171], ["Ga", 0.3378, 0.1709, 0.6146], ["Ga", 0.4994, 0.5017, 0.6144], ["Ga", 0.668, 0.8435, 0.6176], ["Ga", 0.5001, 0.0053, 0.616], ["Ga", 0.6721, 0.3387, 0.6174], ["Ga", 0.8321, 0.6699, 0.6144], ["Ga", 0.8323, 0.1701, 0.6173], ["N", 0.1733, 0.6727, 0.6025], ["N", 0.3347, 0.0032, 0.6015], ["N", 0.1664, 0.1656, 0.6033], ["N", 0.3321, 0.5001, 0.602], ["N", 0.5023, 0.8401, 0.6024], ["N", 0.5061, 0.3368, 0.6014], ["N", 0.6639, 0.6729, 0.6021], ["N", 0.8381, 0.006, 0.603], ["N", 0.6667, 0.1712, 0.6023], ["N", 0.8409, 0.5048, 0.6029], ["N", 0.9997, 0.8354, 0.6021], ["N", 0.0007, 0.3297, 0.6018], ["Ga", 0.1681, 0.6677, 0.5596], ["Ga", 0.334, 0.0004, 0.559], ["Ga", 0.1656, 0.1661, 0.56], ["Ga", 0.3325, 0.4998, 0.5594], ["Ga", 0.5006, 0.8343, 0.5597], ["Ga", 0.5014, 0.3336, 0.559], ["Ga", 0.6658, 0.6681, 0.5593], ["Ga", 0.8345, 0.0012, 0.5601], ["Ga", 0.6667, 0.1674, 0.5596], ["Ga", 0.8344, 0.5002, 0.5596], ["Ga", 0.0002, 0.8344, 0.5594], ["Ga", 0.9999, 0.3318, 0.5594], ["N", 0.0, 0.5, 0.5453], ["N", 0.1667, 0.8333, 0.5453], ["N", 0.0, 0.0, 0.5453], ["N", 0.1667, 0.3333, 0.5453], ["N", 0.3333, 0.6667, 0.5453], ["N", 0.3333, 0.1667, 0.5453], ["N", 0.5, 0.5, 0.5453], ["N", 0.6667, 0.8333, 0.5453], ["N", 0.5, 0.0, 0.5453], ["N", 0.6667, 0.3333, 0.5453], ["N", 0.8333, 0.6667, 0.5453], ["N", 0.8333, 0.1667, 0.5453], ["Ga", 0.0, 0.5, 0.5023], ["Ga", 0.1667, 0.8333, 0.5023], ["Ga", 0.0, 0.0, 0.5023], ["Ga", 0.1667, 0.3333, 0.5023], ["Ga", 0.3333, 0.6667, 0.5023], ["Ga", 0.3333, 0.1667, 0.5023], ["Ga", 0.5, 0.5, 0.5023], ["Ga", 0.6667, 0.8333, 0.5023], ["Ga", 0.5, 0.0, 0.5023], ["Ga", 0.6667, 0.3333, 0.5023], ["Ga", 0.8333, 0.6667, 0.5023], ["Ga", 0.8333, 0.1667, 0.5023], ["N", 0.1667, 0.6667, 0.4882], ["N", 0.3333, 1.0, 0.4882], ["N", 0.1667, 0.1667, 0.4882], ["N", 0.3333, 0.5, 0.4882], ["N", 0.5, 0.8333, 0.4882], ["N", 0.5, 0.3333, 0.4882], ["N", 0.6667, 0.6667, 0.4882], ["N", 0.8333, 1.0, 0.4882], ["N", 0.6667, 0.1667, 0.4882], ["N", 0.8333, 0.5, 0.4882], ["N", 0.0, 0.8333, 0.4882], ["N", 1.0, 0.3333, 0.4882], ["Ga", 0.1667, 0.6667, 0.4452], ["Ga", 0.3333, 1.0, 0.4452], ["Ga", 0.1667, 0.1667, 0.4452], ["Ga", 0.3333, 0.5, 0.4452], ["Ga", 0.5, 0.8333, 0.4452], ["Ga", 0.5, 0.3333, 0.4452], ["Ga", 0.6667, 0.6667, 0.4452], ["Ga", 0.8333, 1.0, 0.4452], ["Ga", 0.6667, 0.1667, 0.4452], ["Ga", 0.8333, 0.5, 0.4452], ["Ga", 0.0, 0.8333, 0.4452], ["Ga", 1.0, 0.3333, 0.4452], ["N", 0.0, 0.5, 0.4312], ["N", 0.1667, 0.8333, 0.4312], ["N", 0.0, 0.0, 0.4312], ["N", 0.1667, 0.3333, 0.4312], ["N", 0.3333, 0.6667, 0.4312], ["N", 0.3333, 0.1667, 0.4312], ["N", 0.5, 0.5, 0.4312], ["N", 0.6667, 0.8333, 0.4312], ["N", 0.5, 0.0, 0.4312], ["N", 0.6667, 0.3333, 0.4312], ["N", 0.8333, 0.6667, 0.4312], ["N", 0.8333, 0.1667, 0.4312], ["Ga", 0.0, 0.5, 0.3882], ["Ga", 0.1667, 0.8333, 0.3882], ["Ga", 0.0, 0.0, 0.3882], ["Ga", 0.1667, 0.3333, 0.3882], ["Ga", 0.3333, 0.6667, 0.3882], ["Ga", 0.3333, 0.1667, 0.3882], ["Ga", 0.5, 0.5, 0.3882], ["Ga", 0.6667, 0.8333, 0.3882], ["Ga", 0.5, 0.0, 0.3882], ["Ga", 0.6667, 0.3333, 0.3882], ["Ga", 0.8333, 0.6667, 0.3882], ["Ga", 0.8333, 0.1667, 0.3882], ["N", 0.1667, 0.6667, 0.3741], ["N", 0.3333, 1.0, 0.3741], ["N", 0.1667, 0.1667, 0.3741], ["N", 0.3333, 0.5, 0.3741], ["N", 0.5, 0.8333, 0.3741], ["N", 0.5, 0.3333, 0.3741], ["N", 0.6667, 0.6667, 0.3741], ["N", 0.8333, 1.0, 0.3741], ["N", 0.6667, 0.1667, 0.3741], ["N", 0.8333, 0.5, 0.3741], ["N", 0.0, 0.8333, 0.3741], ["N", 1.0, 0.3333, 0.3741], ["H", 0.3333, 1.0, 0.3517], ["H", 0.1667, 0.1667, 0.3517], ["H", 0.3333, 0.5, 0.3517], ["H", 0.5, 0.8333, 0.3517], ["H", 0.6667, 0.6667, 0.3517], ["H", 0.6667, 0.1667, 0.3517], ["H", 0.8333, 0.5, 0.3517], ["H", 0.0, 0.8333, 0.3517], ["H", 1.0, 0.3333, 0.3517], ["Ga", 0.9958, 0.4914, 0.0005], ["Ga", 0.1664, 0.834, 0.9994], ["Ga", 0.9961, 0.9969, 0.0023], ["Ga", 0.165, 0.3354, 0.999], ["Ga", 0.3372, 0.6658, 0.0003], ["Ga", 0.3357, 0.1643, 0.9987], ["Ga", 0.4953, 0.4927, 0.9973], ["Ga", 0.6619, 0.8311, 0.0003], ["Ga", 0.4935, 0.9919, 0.003], ["Ga", 0.6666, 0.3356, 0.0001], ["Ga", 0.8363, 0.6664, 0.9994], ["Ga", 0.8314, 0.1619, 0.0028], ["N", 0.1654, 0.6642, 0.012], ["N", 0.3291, 0.9987, 0.0151], ["N", 0.1675, 0.1668, 0.0119], ["N", 0.333, 0.4969, 0.014], ["N", 0.4992, 0.829, 0.0164], ["N", 0.4986, 0.3294, 0.0142], ["N", 0.6653, 0.6629, 0.0117], ["N", 0.8295, 0.9943, 0.0157], ["N", 0.6627, 0.1649, 0.0132], ["N", 0.833, 0.4997, 0.0146], ["N", 0.9996, 0.8314, 0.0147], ["N", 0.9985, 0.3292, 0.0156], ["Ga", 0.1668, 0.6666, 0.0562], ["Ga", 0.3321, 0.0002, 0.0574], ["Ga", 0.1677, 0.1677, 0.0562], ["Ga", 0.3337, 0.4994, 0.0566], ["Ga", 0.5, 0.8323, 0.0581], ["Ga", 0.4996, 0.333, 0.0567], ["Ga", 0.6661, 0.6656, 0.0558], ["Ga", 0.8324, 0.9987, 0.0579], ["Ga", 0.666, 0.1671, 0.0569], ["Ga", 0.8333, 0.5002, 0.0571], ["Ga", 0.9999, 0.8325, 0.0572], ["Ga", 0.0007, 0.3334, 0.0576], ["N", 0.0, 0.5, 0.0711], ["N", 0.1667, 0.8333, 0.0711], ["N", 0.0, 0.0, 0.0711], ["N", 0.1667, 0.3333, 0.0711], ["N", 0.3333, 0.6667, 0.0711], ["N", 0.3333, 0.1667, 0.0711], ["N", 0.5, 0.5, 0.0711], ["N", 0.6667, 0.8333, 0.0711], ["N", 0.5, 0.0, 0.0711], ["N", 0.6667, 0.3333, 0.0711], ["N", 0.8333, 0.6667, 0.0711], ["N", 0.8333, 0.1667, 0.0711], ["Ga", 0.0, 0.5, 0.1141], ["Ga", 0.1667, 0.8333, 0.1141], ["Ga", 0.0, 0.0, 0.1141], ["Ga", 0.1667, 0.3333, 0.1141], ["Ga", 0.3333, 0.6667, 0.1141], ["Ga", 0.3333, 0.1667, 0.1141], ["Ga", 0.5, 0.5, 0.1141], ["Ga", 0.6667, 0.8333, 0.1141], ["Ga", 0.5, 0.0, 0.1141], ["Ga", 0.6667, 0.3333, 0.1141], ["Ga", 0.8333, 0.6667, 0.1141], ["Ga", 0.8333, 0.1667, 0.1141], ["N", 0.1667, 0.6667, 0.1282], ["N", 0.3333, 1.0, 0.1282], ["N", 0.1667, 0.1667, 0.1282], ["N", 0.3333, 0.5, 0.1282], ["N", 0.5, 0.8333, 0.1282], ["N", 0.5, 0.3333, 0.1282], ["N", 0.6667, 0.6667, 0.1282], ["N", 0.8333, 1.0, 0.1282], ["N", 0.6667, 0.1667, 0.1282], ["N", 0.8333, 0.5, 0.1282], ["N", 0.0, 0.8333, 0.1282], ["N", 1.0, 0.3333, 0.1282], ["Ga", 0.1667, 0.6667, 0.1712], ["Ga", 0.3333, 1.0, 0.1712], ["Ga", 0.1667, 0.1667, 0.1712], ["Ga", 0.3333, 0.5, 0.1712], ["Ga", 0.5, 0.8333, 0.1712], ["Ga", 0.5, 0.3333, 0.1712], ["Ga", 0.6667, 0.6667, 0.1712], ["Ga", 0.8333, 1.0, 0.1712], ["Ga", 0.6667, 0.1667, 0.1712], ["Ga", 0.8333, 0.5, 0.1712], ["Ga", 0.0, 0.8333, 0.1712], ["Ga", 1.0, 0.3333, 0.1712], ["N", 0.0, 0.5, 0.1852], ["N", 0.1667, 0.8333, 0.1852], ["N", 0.0, 0.0, 0.1852], ["N", 0.1667, 0.3333, 0.1852], ["N", 0.3333, 0.6667, 0.1852], ["N", 0.3333, 0.1667, 0.1852], ["N", 0.5, 0.5, 0.1852], ["N", 0.6667, 0.8333, 0.1852], ["N", 0.5, 0.0, 0.1852], ["N", 0.6667, 0.3333, 0.1852], ["N", 0.8333, 0.6667, 0.1852], ["N", 0.8333, 0.1667, 0.1852], ["Ga", 0.0, 0.5, 0.2282], ["Ga", 0.1667, 0.8333, 0.2282], ["Ga", 0.0, 0.0, 0.2282], ["Ga", 0.1667, 0.3333, 0.2282], ["Ga", 0.3333, 0.6667, 0.2282], ["Ga", 0.3333, 0.1667, 0.2282], ["Ga", 0.5, 0.5, 0.2282], ["Ga", 0.6667, 0.8333, 0.2282], ["Ga", 0.5, 0.0, 0.2282], ["Ga", 0.6667, 0.3333, 0.2282], ["Ga", 0.8333, 0.6667, 0.2282], ["Ga", 0.8333, 0.1667, 0.2282], ["N", 0.1667, 0.6667, 0.2423], ["N", 0.3333, 1.0, 0.2423], ["N", 0.1667, 0.1667, 0.2423], ["N", 0.3333, 0.5, 0.2423], ["N", 0.5, 0.8333, 0.2423], ["N", 0.5, 0.3333, 0.2423], ["N", 0.6667, 0.6667, 0.2423], ["N", 0.8333, 1.0, 0.2423], ["N", 0.6667, 0.1667, 0.2423], ["N", 0.8333, 0.5, 0.2423], ["N", 0.0, 0.8333, 0.2423], ["N", 1.0, 0.3333, 0.2423], ["H", 0.3333, 1.0, 0.2647], ["H", 0.1667, 0.1667, 0.2647], ["H", 0.3333, 0.5, 0.2647], ["H", 0.5, 0.8333, 0.2647], ["H", 0.6667, 0.6667, 0.2647], ["H", 0.6667, 0.1667, 0.2647], ["H", 0.8333, 0.5, 0.2647], ["H", 0.0, 0.8333, 0.2647], ["H", 1.0, 0.3333, 0.2647], ["O", 0.4711, 0.4022, 0.8607], ["O", 0.7046, 0.3787, 0.658], ["O", 0.6136, 0.9128, 0.8181], ["O", 0.3702, 0.158, 0.9574], ["O", 0.7435, 0.5042, 0.7075], ["Al", 0.8492, 0.6603, 0.7267], ["O", 0.0771, 0.4029, 0.8083], ["O", 0.5908, 0.133, 0.8656], ["O", 0.4848, 0.6564, 0.7345], ["Ti", 0.8045, 0.8164, 0.8749], ["Ti", 0.9902, 0.8542, 0.9378], ["Al", 0.3449, 0.3187, 0.6727], ["O", 0.5756, 0.6212, 0.8146], ["O", 0.9532, 0.1538, 0.9176], ["Al", 0.7016, 0.2032, 0.7446], ["O", 0.2985, 0.8661, 0.7698], ["Ti", 0.1053, 0.0462, 0.7836], ["Al", 0.7973, 0.3166, 0.6812], ["Al", 0.5802, 0.0467, 0.8313], ["O", 0.3497, 0.1741, 0.6558], ["O", 0.1352, 0.5772, 0.7598], ["Ti", 0.6181, 0.1407, 0.9049], ["O", 0.3703, 0.6613, 0.9606], ["O", 0.1569, 0.8687, 0.9594], ["O", 0.2672, 0.5302, 0.7041], ["O", 0.8992, 0.5434, 0.9081], ["O", 0.1433, 0.9751, 0.9133], ["Al", 0.975, 0.4898, 0.7382], ["O", 0.9428, 0.009, 0.8682], ["Ti", 0.0216, 0.8046, 0.8235], ["O", 0.9889, 0.6567, 0.7417], ["O", 0.1333, 0.733, 0.8109], ["O", 0.2361, 0.9996, 0.7022], ["O", 0.5374, 0.1466, 0.755], ["O", 0.3306, 0.1159, 0.8647], ["Al", 0.0811, 0.9068, 0.6826], ["O", 0.365, 0.6841, 0.8015], ["Ti", 0.6515, 0.532, 0.843], ["O", 0.7774, 0.0987, 0.7566], ["O", 0.651, 0.9838, 0.9157], ["Ti", 0.8043, 0.9925, 0.9371], ["O", 0.3548, 0.5706, 0.8559], ["Al", 0.2928, 0.6782, 0.8714], ["O", 0.7908, 0.9284, 0.7131], ["Ti", 0.2673, 0.513, 0.933], ["Al", 0.3938, 0.0509, 0.7746], ["Al", 0.3595, 0.4758, 0.7307], ["O", 0.733, 0.6636, 0.7519], ["O", 0.8352, 0.363, 0.7555], ["O", 0.6612, 0.3767, 0.843], ["O", 0.797, 0.2717, 0.9152], ["O", 0.1987, 0.3269, 0.6579], ["Ti", 0.9088, 0.1024, 0.7297], ["O", 0.4942, 0.0212, 0.6577], ["O", 0.9255, 0.7995, 0.7017], ["O", 0.0174, 0.2416, 0.7048], ["Ti", 0.1098, 0.4101, 0.6834], ["Ti", 0.9253, 0.2473, 0.8209], ["O", 0.4262, 0.9865, 0.9161], ["O", 0.8366, 0.851, 0.9163], ["O", 0.7974, 0.183, 0.6569], ["O", 0.3422, 0.4462, 0.9096], ["Al", 0.3403, 0.0193, 0.6721], ["O", 0.6702, 0.3739, 0.9592], ["O", 0.8771, 0.6674, 0.9586], ["O", 0.1137, 0.0066, 0.825], ["Al", 0.3271, 0.4127, 0.8715], ["Ti", 0.4734, 0.847, 0.9362], ["Al", 0.9993, 0.1787, 0.8806], ["Al", 0.1205, 0.7461, 0.7687], ["O", 0.1409, 0.3639, 0.9597], ["O", 0.9562, 0.4364, 0.7006], ["O", 0.4662, 0.4456, 0.9588], ["O", 0.7167, 0.8514, 0.7733], ["O", 0.3963, 0.6767, 0.6549], ["O", 0.2761, 0.4192, 0.7643], ["Ti", 0.1475, 0.0373, 0.8662], ["Al", 0.5082, 0.2609, 0.8664], ["O", 0.6436, 0.788, 0.8631], ["O", 0.7401, 0.1681, 0.8119], ["O", 0.9808, 0.9624, 0.6596], ["O", 0.3908, 0.817, 0.8475], ["O", 0.2811, 0.1212, 0.7766], ["O", 0.6496, 0.8613, 0.9604], ["Al", 0.6679, 0.7738, 0.736], ["O", 0.1094, 0.5939, 0.8678], ["O", 0.8299, 0.6936, 0.8157], ["O", 0.4316, 0.0161, 0.8115], ["O", 0.0295, 0.0847, 0.7512], ["Al", 0.5023, 0.7269, 0.8323], ["O", 0.9584, 0.9652, 0.962], ["Ti", 0.6659, 0.5287, 0.6758], ["O", 0.4306, 0.9248, 0.966], ["Al", 0.2928, 0.9981, 0.9359], ["O", 0.7564, 0.6299, 0.8732], ["O", 0.5264, 0.8761, 0.7004], ["O", 0.643, 0.6878, 0.6934], ["Al", 0.7491, 0.0081, 0.7914], ["O", 0.9448, 0.4408, 0.9617], ["O", 0.0735, 0.4837, 0.6515], ["Al", 0.839, 0.4976, 0.9439], ["Ti", 0.9696, 0.4577, 0.8865], ["O", 0.7007, 0.1704, 0.7051], ["O", 0.4944, 0.4597, 0.6543], ["O", 0.1825, 0.8724, 0.6551], ["Al", 0.645, 0.0239, 0.6774], ["O", 0.9368, 0.2776, 0.862], ["O", 0.5377, 0.2704, 0.907], ["O", 0.3966, 0.3744, 0.7079], ["O", 0.7961, 0.6769, 0.654], ["Al", 0.8073, 0.8422, 0.6782], ["Al", 0.716, 0.7045, 0.7892], ["Al", 0.3281, 0.8247, 0.8096], ["O", 0.0829, 0.4353, 0.9134], ["Al", 0.9603, 0.3006, 0.9404], ["O", 0.1745, 0.2414, 0.8701], ["Al", 0.5031, 0.3249, 0.9421], ["Ti", 0.464, 0.7016, 0.6914], ["O", 0.3404, 0.7013, 0.9096], ["Ti", 0.2241, 0.5204, 0.7852], ["O", 0.6977, 0.8993, 0.6572], ["O", 0.0252, 0.8307, 0.8631], ["O", 0.0418, 0.8589, 0.779], ["O", 0.93, 0.0966, 0.8064], ["O", 0.8445, 0.1482, 0.9632]]}, "definitions": "The barrier for holes is the channel's valence edge less the insulator's, and that for electrons is the insulator's conduction edge less the channel's. By our own rule, the glass's valence edge passes over one filled level for every 20 anions, which in oxides usually puts it 0.2 to 0.7 eV under the highest, and with nitrogen can put it further. Its conduction edge passes over up to as many empty levels that are spread over fewer than ten atoms.", "run_times": ["r²SCAN and HSE06 on the channel's crystal (4 atoms): 11 s on 16 vCPUs (Intel Xeon).", "melt, quench and vibrations of the glass with PET-MAD, 6 runs (116 atoms): 2,642 to 3,675 s each on 4 vCPUs (AMD EPYC).", "r²SCAN relaxation of the glass in the DFT code, 6 runs (116 atoms): 158 to 396 s each on 16 vCPUs (AMD EPYC, Intel Xeon).", "levels of the glass in the DFT code, once with HSE06 and twice with dielectric-dependent PBE0, 6 runs (116 atoms): 231 to 496 s each on 16 vCPUs (AMD EPYC, Intel Xeon).", "melt and quench of the insulator on the channel with PET-MAD, 10 runs (293 atoms): 660 to 1,867 s each on 16 vCPUs (AMD EPYC, Intel Xeon).", "r²SCAN relaxation of the stack in the DFT code, 10 runs (383 atoms): 359 to 759 s each on 16 vCPUs (AMD EPYC, Intel Xeon)."]}